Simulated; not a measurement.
{"formula": "Fe3Sn2", "space_group": "R-3m", "property": "shifts of the vibrations at Γ with pressure", "method": {"name": "harmonic modes at Γ, from force constants by displacements in r²SCAN, in cells with 2% less and more volume, with the shape and atoms relaxed, in the same magnetic order", "program": "The DFT code, with our own scripts for the modes and their slopes", "known_error": "In our only test on a metal, Sb, the slope was nearly twice the measured one, while in 14 insulators without moments, half of 62 measured slopes, all under 10 cm⁻¹ per GPa, were met within 0.4."}, "notes": ["A Grüneisen parameter is −d ln ν/d ln V, and a slope is that times the frequency over the bulk modulus, both at zero pressure and 0 K.", "In our tests, two codes' Grüneisen parameters differed by up to 0.15 for lines above 170 cm⁻¹, and mostly by up to 0.4 for those from 90 to 150, and none under 90 was compared. For a line near 90 cm⁻¹ that pressure softens fast, they were −5.9 and −4.4.", "The k-points can move a metal's low modes far: in our tests a denser mesh raised one by half in one metal, and made a large imaginary one real in another.", "The values leave out spin–orbit coupling.", "The remaining notes are on the crystal's structure and ground state.", "r²SCAN puts the magnetic metals Cr, Fe and Co too low in energy beside many of their compounds, so one that has been made can seem unstable, most of all where that element is among its competing phases. r²SCAN puts grey tin, the reference for Sn, about 0.1 eV per atom too far below white tin, the metal (against the real difference in Mehl et al., arXiv:2010.07168). So a metal's formation energy can be about 0.1 eV too high for each Sn atom, as our fit to measured intermetallics also finds, with a wide scatter. That changes its energy above the hull only where elemental Sn is a competing phase.", "r²SCAN can give a metal moments that are too large, or that the real one lacks, and can choose the wrong order."], "caution": "Some of these results are doubtful; see the notes after them.", "values": {"highest_mode_slope_cm-1_per_GPa": 4.2, "highest_mode_gruneisen_parameter": 1.31, "least_gruneisen_parameter_of_modes_from_50_cm-1": null, "modes": [{"frequency_cm-1": 71, "symmetry": "Eg", "allowed_in": "Raman", "gruneisen_parameter": 10.4, "slope_cm-1_per_GPa": 9.1, "kinetic_energy_and_motion": "Sn 52%, Fe 48%"}, {"frequency_cm-1": 85, "symmetry": "A1g", "allowed_in": "Raman", "gruneisen_parameter": null, "slope_cm-1_per_GPa": null, "kinetic_energy_and_motion": "Sn 92%"}, {"frequency_cm-1": 92, "symmetry": "Eu", "allowed_in": "infrared", "gruneisen_parameter": 1.6, "slope_cm-1_per_GPa": 1.8, "kinetic_energy_and_motion": "Sn 87%"}, {"frequency_cm-1": 114, "symmetry": "A2u", "allowed_in": "infrared", "gruneisen_parameter": 1.2, "slope_cm-1_per_GPa": 1.6, "kinetic_energy_and_motion": "Sn 85%, Fe 15%"}, {"frequency_cm-1": 125, "symmetry": "Eg", "allowed_in": "Raman", "gruneisen_parameter": 2.9, "slope_cm-1_per_GPa": 4.4, "kinetic_energy_and_motion": "Fe 62%, Sn 38%"}, {"frequency_cm-1": 140, "symmetry": "Eg", "allowed_in": "Raman", "gruneisen_parameter": 1.3, "slope_cm-1_per_GPa": 2.2, "kinetic_energy_and_motion": "Sn 69%, Fe 31%"}, {"frequency_cm-1": 140, "symmetry": "A1g", "allowed_in": "Raman", "gruneisen_parameter": 1.4, "slope_cm-1_per_GPa": 2.4, "kinetic_energy_and_motion": "Sn 81%, Fe 19%"}, {"frequency_cm-1": 162, "symmetry": "Eu", "allowed_in": "infrared", "gruneisen_parameter": 2.0, "slope_cm-1_per_GPa": 4.0, "kinetic_energy_and_motion": "Fe 72%, Sn 28%"}, {"frequency_cm-1": 195, "symmetry": "Eu", "allowed_in": "infrared", "gruneisen_parameter": 2.11, "slope_cm-1_per_GPa": 5.0, "kinetic_energy_and_motion": "Fe 100%"}, {"frequency_cm-1": 197, "symmetry": "A1g", "allowed_in": "Raman", "gruneisen_parameter": null, "slope_cm-1_per_GPa": null, "kinetic_energy_and_motion": "Fe 93%"}, {"frequency_cm-1": 197, "symmetry": "Eg", "allowed_in": "Raman", "gruneisen_parameter": 1.82, "slope_cm-1_per_GPa": 4.4, "kinetic_energy_and_motion": "Fe 90%"}, {"frequency_cm-1": 202, "symmetry": "A2u", "allowed_in": "infrared", "gruneisen_parameter": 1.92, "slope_cm-1_per_GPa": 4.7, "kinetic_energy_and_motion": "Fe 51%, Sn 49%"}, {"frequency_cm-1": 203, "symmetry": "A2g", "allowed_in": "neither Raman nor infrared", "gruneisen_parameter": -1.82, "slope_cm-1_per_GPa": -4.5, "kinetic_energy_and_motion": "Fe 100%"}, {"frequency_cm-1": 207, "symmetry": "A1u", "allowed_in": "neither Raman nor infrared", "gruneisen_parameter": null, "slope_cm-1_per_GPa": null, "kinetic_energy_and_motion": "Fe 100%"}, {"frequency_cm-1": 223, "symmetry": "A2u", "allowed_in": "infrared", "gruneisen_parameter": 1.95, "slope_cm-1_per_GPa": 5.3, "kinetic_energy_and_motion": "Fe 93%"}, {"frequency_cm-1": 225, "symmetry": "A1g", "allowed_in": "Raman", "gruneisen_parameter": 2.72, "slope_cm-1_per_GPa": 7.5, "kinetic_energy_and_motion": "Fe 80%, Sn 20%"}, {"frequency_cm-1": 261, "symmetry": "Eg", "allowed_in": "Raman", "gruneisen_parameter": 1.34, "slope_cm-1_per_GPa": 4.3, "kinetic_energy_and_motion": "Fe 68%, Sn 32%"}, {"frequency_cm-1": 262, "symmetry": "Eu", "allowed_in": "infrared", "gruneisen_parameter": 1.31, "slope_cm-1_per_GPa": 4.2, "kinetic_energy_and_motion": "Fe 74%, Sn 26%"}], "bulk_modulus_GPa": 82, "percent_change_of_axes_for_1_percent_of_volume": {"a": 0.23, "c": 0.55}}, "structure": {"cell": {"a": 5.333, "c": 20.008}, "sites": [["Fe", "18h", 0.1596, 0.8404, 0.4468], ["Sn", "6c", 0, 0, 0.1047], ["Sn", "6c", 0, 0, 0.3303]], "relaxed_in": "r²SCAN", "starting_structure": "a calculated one from the Materials Project"}, "ground_state": {"method": "r²SCAN", "program": "dft", "energy_above_hull_meV_per_atom": 70, "magnetic_order": "ferromagnetic"}, "notes_on_the_results": {"notes": ["The lines at 85, 197 and 207 cm⁻¹ move too unevenly on the two sides to have a single slope. Squeezing and stretching give Grüneisen parameters of −2.76 and −0.65 at 85 cm⁻¹; −4.53 and −0.34 at 197 cm⁻¹; 3.80 and 1.68 at 207 cm⁻¹. Any other figure for such a line is the mean of the two sides', and counts as no value.", "If it's really a metal, free electrons largely hide the infrared lines.", "A separate calculation of its harmonic spectrum, by frozen waves, found no imaginary mode at its own wavevectors.", "The remaining notes are on the crystal's structure and ground state.", "Learned potentials relaxed some other structures of this formula and put them higher, and DFT didn't calculate them, so one may still be lower."]}, "run_times": {"this_property": ["r²SCAN relaxation in a fixed cell, 7 runs (10 atoms, 675 k-points, spin-polarised): from 20 s to 42 s (both of those: 3 steps) on 16 vCPUs (AMD EPYC), summing to 3.6 min.", "r²SCAN finite-difference Γ-point phonons with their ground state, 3 runs (10 atoms, 675 k-points, spin-polarised): 9.3 to 11 min each on 16 vCPUs (AMD EPYC), summing to 30 min.", "Together these used 8.9 vCPU-hours."]}}